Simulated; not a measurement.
{"formula": "La10Ge3Se7", "space_group": "C2/m", "property": "band gap", "method": {"name": "HSE06, without phonons or spin–orbit coupling", "program": "dft", "known_error": "In our tests HSE06 closed several narrow gaps, of up to 0.3 eV, and an optical one of 0.75 eV. A zero can also be false where the real crystal has a lower symmetry."}, "notes": ["The calculation keeps the crystal's symmetry, so it could miss a gap that needs orbitals or charges to order, or atoms to pair."], "structure": {"cell": {"a": 7.525, "b": 21.694, "c": 7.535, "beta": 109.55}, "sites": [["La", "4i", 0.2461, 0, 0.7551], ["La", "8j", 0.25, 0.2985, 0.2576], ["La", "8j", 0.2493, 0.4001, 0.7499], ["Ge", "2a", 0, 0, 0], ["Ge", "4h", 0, 0.3013, 0.5], ["Se", "2d", 0, 0.5, 0.5], ["Se", "4g", 0, 0.2001, 0], ["Se", "4g", 0, 0.3998, 0], ["Se", "4h", 0, 0.0993, 0.5]], "relaxed_in": "r²SCAN+rVV10", "starting_structure": "a guess, made by putting other elements into another crystal's structure, and relaxing or resizing it with learned potentials"}, "values": {"band_gap_eV": 0.0}, "ground_state": {"method": "r²SCAN+rVV10", "program": "dft", "energy_above_hull_meV_per_atom": 0, "band_gap_eV": 0.0, "magnetic_order": "none"}, "run_times": {"this_property": ["HSE06 single point with band energies (20 atoms, 24 k-points, bands at 10 k-points): 37 s on 32 vCPUs (AMD EPYC)."]}}